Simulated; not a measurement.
{"formula": "Ga2SnTe", "space_group": "I-42d", "property": "surface energy and band edges", "of": {"face": "(1 1 0)", "termination": "half a plane of Ga2SnTe, with Ga2SnTe at 2.14 Å and Ga2SnTe at 4.32 Å beneath it as cut"}, "method": {"name": "r²SCAN+rVV10 on a slab, with HSE06 for the band edges that are marked so", "program": "dft", "known_error": "In our tests on ten faces, ionisation energies were on average 0.4 eV off in HSE06 and 0.8 in r²SCAN, and up to 1.1 and 1.7 too low (MgO), and seven faces' affinities 0.3 and 0.4 eV off on average, and up to 0.9 and 1.2; the surface energy is untested."}, "notes": ["The band edges given are the crystal's own.", "The surface stress is rough: in our test on one face of a metal, it went from 0.8 to 1.9 N/m with the mesh and the thickness.", "The cut leaves half of one plane on each side, and a face that ends in a whole plane can have very different values.", "The cut breaks 7.4 Ga–Te (2.74 Å) and 3.7 Ga–Sn (2.61 Å) bonds per nm², for the two new faces together.", "The slab is bare and stoichiometric. A learned potential (PET-OMat) chose its cut and starting positions, from which r²SCAN+rVV10 relaxed it, with its middle held. A reconstruction may have been missed.", "The remaining notes are on the crystal's structure and ground state.", "The ground state's two gaps alone don't show whether spin–orbit coupling has inverted the bands.", "With spin–orbit coupling a gap in r²SCAN+rVV10 is usually too narrow, unless the bands are inverted, so it needn't be nearer the real one than the gap without."], "caution": "Some of these results are doubtful; see the notes after them.", "values": {"surface_energy_J_per_m2": 0.73, "ionisation_energy_eV": 4.68, "electron_affinity_eV": 4.29, "ionisation_energy_hse06_eV": 4.77, "electron_affinity_hse06_eV": 4.07, "work_function_eV": 4.71, "gap_at_face_eV": 0.0, "tensile_surface_stress_averaged_over_directions_N_per_m": 1.6, "outer_atoms_move_out_from_slab_middle_A": {"Ga": {"least": -1.43, "greatest": -0.67}, "Sn": -0.22, "Te": 0.04}}, "structure": {"cell": {"a": 6.16, "c": 12.425}, "sites": [["Ga", "8d", 0.2319, 0.25, 0.125], ["Sn", "4a", 0, 0, 0], ["Te", "4b", 0, 0, 0.5]], "relaxed_in": "r²SCAN+rVV10", "starting_structure": "a calculated one from the Alexandria database", "slab": {"atoms": 80, "thickness_A": 21.8, "surface_cell": {"a": 8.71, "b": 12.42, "gamma": 90.0}}}, "ground_state": {"method": "r²SCAN+rVV10", "program": "dft", "energy_above_hull_meV_per_atom": 41, "magnetic_order": "none"}, "notes_on_the_results": {"notes": ["Those differ slightly, which adds to the error of any difference between the runs, and can by itself fail a check.", "Relaxing forms new Ga–Ga bonds of 2.63 Å.", "It moves Ga atoms by up to 2.0 Å, so the values are of a face that has rearranged, and may no longer end as it was cut.", "The face has states of its own at the Fermi level. Moments or a larger reconstruction could open a gap and lower the energy.", "HSE06 was run on a mesh that is coarse for a slab with no gap, so its band edges are less sure.", "The values leave out spin–orbit coupling, which takes the crystal's gap from 0.38 to 0.21 eV, and can move both band edges. If it inverts the bands, the real face may have states that cross the gap.", "Another cut of this face gives 0.61 J/m².", "The remaining notes are on the crystal's structure and ground state.", "In r²SCAN+rVV10, a gap as narrow as this crystal's is often half the real one, or less."]}, "run_times": {"this_property": ["The learned potential PET-OMat, first guess at the structure, which DFT may not use (8 atoms): 7 s on 4 vCPUs (Intel Xeon).", "The learned potential PET-OMat, screening and relaxations of candidate slabs, 3 runs (at most 128 atoms): from 47 s (1 face) to 5.2 min (13 faces) on 16 vCPUs (AMD EPYC), summing to 7.2 min.", "r²SCAN+rVV10 relaxation in a fixed cell, 2 runs (24 atoms, cell with vacuum): 2.2 min (9 k-points, 5 steps) and 3.2 min (16 k-points, 7 steps) on 4 vCPUs (Intel Xeon).", "r²SCAN+rVV10 relaxation in a fixed cell, 2 runs (cell with vacuum): 5 s (40 atoms, 9 k-points, 6 steps) and 6 s (48 atoms, 6 k-points, 7 steps) on one H100 GPU.", "r²SCAN+rVV10 relaxation in a fixed cell (48 atoms, 15 k-points, cell with vacuum, 5 steps): 71 s on 16 vCPUs (AMD EPYC 9R45).", "r²SCAN+rVV10 single point, 7 runs: from 10 s (8 atoms, 128 k-points) to 2.6 min (16 atoms, 525 k-points) on 4 vCPUs, summing to 7.6 min.", "r²SCAN+rVV10 single point (48 atoms, 35 k-points, cell with vacuum): 2.4 min on 16 vCPUs (AMD EPYC).", "r²SCAN+rVV10 single point with band energies, 3 runs (cell with vacuum): from 66 s (32 atoms, 25 k-points, bands at 16 k-points) to 3.2 min (64 atoms, 15 k-points, bands at 14 k-points) on 16 vCPUs (Intel Xeon), summing to 6.1 min.", "HSE06 single point with band energies (8 atoms, 75 k-points, bands at 2 k-points): 25 s on 16 vCPUs (AMD EPYC).", "r²SCAN+rVV10 single point with band energies (8 atoms, 75 k-points, bands at 1 k-point): 9 s on 4 vCPUs (Intel Xeon Platinum 8488C).", "HSE06 single point (24 atoms, 9 k-points, cell with vacuum): 5.3 min on 16 vCPUs (AMD EPYC).", "r²SCAN+rVV10 relaxation in a fixed cell, 7 runs (cell with vacuum): from 59 s (24 atoms, 30 k-points, 4 steps) to 2.5 min (80 atoms, 15 k-points, 6 steps) on 16 vCPUs, summing to 13 min.", "r²SCAN+rVV10 single point, 16 runs: from 17 s (24 atoms, 12 k-points, cell with vacuum) to 8.2 min (80 atoms, 35 k-points, cell with vacuum) on 16 vCPUs (Intel Xeon), summing to 35 min.", "r²SCAN+rVV10 single point, 3 runs: from 49 s (8 atoms, 140 k-points) to 73 s (16 atoms, 105 k-points) on 4 vCPUs (Intel Xeon), summing to 2.9 min.", "HSE06 single point, 4 runs (cell with vacuum): from 64 s (24 atoms, 9 k-points) to 14 min (48 atoms, 6 k-points) on 16 vCPUs (Intel Xeon), summing to 28 min.", "Together these used 27 vCPU-hours and 12 s of an H100.", "These runs were for 6 cuts of its faces together."]}}